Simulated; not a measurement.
{"material": "amorphous In₂O₃", "defect": "Ti in place of In", "method": "These results are calculated by density functional theory, in the hybrid HSE06 unless a key names another functional. The film is modelled by 6 periodic cells, with no surface, which were chosen from 8 for a low energy and a wide gap. First the learned potential PET-MAD-S 1.6 quenched them from the melt at about 60 K/ps, with springs to keep hot anions from pairing. r²SCAN then aged each by keeping whichever of over 100 local disturbances lowered it, and r²SCAN+rVV10 relaxed it to zero stress. Plain r²SCAN then relaxed its atoms once more. Each site is a random In atom of a cell. The film only relaxes about the defect, and isn't melted or annealed with it, so an impurity that was there during growth may be bonded otherwise. Our plane-wave PAW DFT code relaxed each charge at fixed volume and spin, first in r²SCAN (500 eV) from distorted starts and from the neighbouring charges' structures, and then in HSE06 (450 eV) from the best of those, at the k-point (¼, ¼, ¼), with Γ too for the band edges. Spin–orbit coupling and zero-point motion are left out. Charged cells have Kumagai and Oba's correction, and vertical levels that of Gake et al., both in our own code, with the film's dielectric constants from perturbation theory in r²SCAN, at Γ in one to three of its cells.", "known_error": "In our tests, mostly on vacancies, H and main-group guests in oxides and nitrides, a site's thermodynamic level in HSE06 moved by 0.05 eV in VASP at the same structures (root mean square), by 0.2 in a cell four times as large, and by 0.2 with 60% more starts, which moved a mean of six sites by 0.1. Most hardly moved, and a few by 1 eV or more. Those starts moved HSE06's vertical levels by 0.4 eV, and formation energies in both HSE06 and r²SCAN by 0.2, apart from two sites in Si₃N₄. Where we compared them, HSE06's gaps of such cells lay from about 1.5 eV under measured ones (SiO₂ and AlN) to about 1 over (Nb₂O₅), so whether a level near an edge is in a real film's gap isn't settled.", "check_against_measurements": "In HSE06, eleven vertical levels in amorphous oxides were 0.9 eV from measured absorption, photoemission and detrapping energies (root mean square), which misses our bar of 0.6, though an absorption also has the attraction that these leave out. The error in a change was 1.2 eV, against 2.1 for predicting none. HSE06's thermodynamic levels in two silicate glasses failed against redox potentials in melts: under 80% of pairs were in order, and changes were worse than predicting none. A melt compensates each charge and these cells don't, and the errors follow the defect's charge, by about 1 eV for each unit.", "definitions": "A level is the Fermi level at which two relaxed charges are equal in energy, whatever barrier lies between them. A vertical level keeps the atoms of its first charge, and has no attraction between electron and hole. Each method's edges are its own highest filled and lowest empty levels of the same cell with nothing added. They can be tail states, and they and the film's own traps can lie on the miscoordinated atoms that a fast quench leaves. U is the level at which a charge gains an electron less that at which it loses one. It is given only at sites where every carrier is on or beside the defect, and the spin on the Ti changes in both steps with no bond between anions made or broken, so its mean needn't be the difference of the mean levels. A carrier counts as spread if under about half of it lies in a sphere of 15 atoms' volume. So small a cell can't hold a shallow, hydrogen-like state. A state with no unpaired electron is spin-restricted. Each method has its own state of each charge, which is the lowest that it found, except that one with a spread carrier has to be 0.7 eV lower to count, and one with a carrier trapped elsewhere 0.5 eV. Charges that weren't tried can be lower, as the film itself can trap further carriers. A bond is any contact within 0.45 Å of the covalent radii's sum that no third atom bridges at over 80°. Formation energies have the Fermi level at the method's own valence edge, and exchange atoms with ω-Ti and tetragonal In. They leave out what the glass itself gained, where undoing the defect shows a gain. If the Ti held all the change, its formal valence would be the charge plus 3. An atom's spin or share is that in its Voronoi cell.", "charges_tried": ["+1", "0", "−1"], "site": "2 of 6", "place_angstrom": [7.34, 2.62, 3.41], "bonds_of_the_In_that_was_there_in_r2scan": "O at 2.12, O at 2.12, O at 2.17, O at 2.31, O at 2.31, O at 2.50 Å", "the_host_cells_atoms_by_number_of_bonds_in_r2scan": {"In": {"5": 19, "6": 22, "7": 1}, "O": {"3": 18, "4": 45}}, "structure_before_relaxing_made_from_the_r2scan_host": {"lattice_angstrom": [[11.011, 0.068, -0.165], [0.068, 11.144, -0.133], [-0.165, -0.133, 11.095]], "positions_angstrom": {"In1": [7.03, -0.02, 6.07], "In2": [4.35, 1.04, 2.38], "In3": [1.5, 3.74, 6.11], "In4": [4.07, 0.59, 5.66], "In5": [9.76, 1.9, 5.85], "In6": [2.06, 3.99, 1.46], "In7": [8.96, 6.76, 9.19], "In8": [4.43, 3.68, 4.16], "In9": [1.28, 1.37, 3.25], "In10": [10.32, 9.56, 10.02], "In11": [4.22, 0.92, 9.65], "In12": [8.69, 1.76, 9.04], "In13": [-0.02, 4.13, 9.11], "In14": [7.25, 8.34, 1.1], "In15": [4.7, 8.83, 3.57], "In16": [3.18, 4.11, 9.5], "In17": [10.09, 4.4, 3.82], "In18": [7.63, 0.73, 0.72], "In19": [4.25, 5.98, 6.35], "In20": [1.49, 9.85, 4.96], "In21": [9.9, 9.94, 6.85], "In22": [6.92, 6.03, 3.45], "In23": [5.56, 6.45, 9.33], "In24": [1.92, 6.56, 4.07], "In25": [0.68, 6.75, 7.15], "In26": [6.13, 3.58, 0.26], "In27": [6.62, 7.95, 6.31], "In28": [1.81, 6.92, 10.54], "In29": [9.26, 10.92, 3.19], "In30": [5.74, 3.12, 7.5], "In31": [9.79, 3.22, 0.81], "In32": [9.64, 7.81, 4.27], "In33": [10.13, 6.5, 1.19], "In34": [7.06, 9.64, 9.37], "In35": [8.12, 4.97, 6.66], "In36": [1.24, 9.05, 1.87], "In37": [1.43, 0.95, 7.62], "In38": [1.14, 0.89, 10.77], "In39": [4.53, 5.98, 1.22], "In40": [3.15, 8.77, 7.74], "In41": [4.33, 9.76, 0.11], "O42": [5.11, 10.19, 2.05], "O43": [9.52, 5.24, 10.54], "O44": [8.65, 11.01, 9.92], "O45": [2.85, 0.16, 3.95], "O46": [2.54, 7.28, 6.13], "O47": [4.61, 4.86, 8.09], "O48": [2.59, 8.57, 3.64], "O49": [8.52, 7.2, 2.42], "O50": [8.08, 10.14, 1.71], "O51": [0.18, 7.49, 3.02], "O52": [2.35, 1.99, 9.32], "O53": [7.79, 3.33, 7.94], "O54": [5.53, 1.05, 7.16], "O55": [5.88, -0.08, 10.57], "O56": [8.72, 9.61, 4.87], "O57": [3.71, 6.19, 10.29], "O58": [3.35, 0.65, 0.51], "O59": [6.16, 1.99, 1.69], "O60": [5.39, 7.1, 4.83], "O61": [9.91, 8.45, 8.28], "O62": [7.83, 2.53, 10.87], "O63": [9.98, 5.62, 7.68], "O64": [8.27, 4.38, 2.69], "O65": [6.4, 5.63, 0.02], "O66": [8.12, 6.62, 5.2], "O67": [0.27, 2.66, 4.56], "O68": [1.69, 4.87, 7.91], "O69": [3.0, 2.7, 2.93], "O70": [0.55, 10.55, 0.57], "O71": [0.06, 2.7, 7.42], "O72": [5.48, 9.96, 5.2], "O73": [7.41, 9.51, 7.35], "O74": [1.59, 7.82, 8.71], "O75": [5.72, 7.46, 2.23], "O76": [2.99, 4.85, 5.04], "O77": [5.36, 1.8, 4.26], "O78": [8.74, 3.63, 5.21], "O79": [0.32, 10.54, 3.27], "O80": [2.81, 2.13, 6.41], "O81": [2.68, 5.85, 2.25], "O82": [4.92, 7.66, 7.63], "O83": [0.08, 0.13, 6.09], "O84": [0.31, 5.56, 5.18], "O85": [8.73, 0.65, 7.25], "O86": [5.87, 4.4, 5.75], "O87": [5.76, 8.32, 10.48], "O88": [10.94, 4.69, 1.92], "O89": [8.12, 1.07, 4.62], "O90": [10.43, 2.46, 10.0], "O91": [9.04, 1.66, 2.17], "O92": [0.21, 7.83, 0.25], "O93": [3.97, 3.93, 0.47], "O94": [3.68, 10.12, 9.2], "O95": [0.08, 8.41, 5.86], "O96": [0.82, 2.22, 1.38], "O97": [8.41, 8.28, 10.51], "O98": [1.36, 4.76, 10.62], "O99": [7.26, 6.47, 7.96], "O100": [0.39, 10.95, 8.88], "O101": [2.91, 8.42, 0.78], "O102": [5.14, 2.74, 9.5], "O103": [5.55, 4.65, 2.72], "O104": [2.72, 10.44, 6.56], "Ti105": [7.34, 2.62, 3.41]}}, "gap_in_hse06_ev": 2.09, "gap_in_r2scan_ev": 1.08, "levels": [{"charges": "+1/0", "above_valence_edge_in_hse06_ev": 3.05, "below_conduction_edge_in_hse06_ev": -0.96, "notes_on_hse06": ["Here it lies above the conduction edge, so charge 0 is at best metastable."]}, {"charges": "0/−1", "above_valence_edge_in_hse06_ev": null, "below_conduction_edge_in_hse06_ev": null, "notes_on_hse06": ["Here there is no value, as a carrier is spread over the cell at charge −1."]}], "vertical_levels": [{"from_charge": "0", "to_charge": "+1", "above_valence_edge_in_hse06_ev": 1.86, "below_conduction_edge_in_hse06_ev": 0.23}], "states_in_hse06": [{"charge": "+1", "unpaired_electrons": 0, "lowest_of_the_charges_tried_at_fermi_levels": "throughout the gap", "formation_energy_in_r2scan_ev": -5.3, "correction_included_in_hse06_ev": 0.05, "bonds_of_the_added_Ti": "O at 1.78, O at 1.94, O at 1.96, O at 1.99, O at 2.03 Å", "unpaired_electrons_tried_in_either_method": [0], "starts": {"HSE06": 2, "r²SCAN": 7}, "largest_force_ev_per_angstrom": 0.015, "relaxed_positions_of_atoms_that_moved_over_0.15_angstrom": {"In22": [6.78, 6.04, 3.6], "In35": [8.18, 5.02, 6.79], "O49": [8.44, 7.07, 2.5], "O54": [5.57, 1.13, 7.02], "O64": [7.94, 4.05, 3.12], "O77": [5.57, 1.88, 4.12], "O78": [8.99, 3.71, 5.51], "O88": [10.69, 4.66, 2.01], "O91": [8.87, 1.7, 2.2], "O103": [5.42, 4.79, 2.72], "Ti105": [7.33, 2.39, 3.25]}}, {"charge": "0", "unpaired_electrons": 1, "carriers": "on or beside the defect", "bonds_of_the_added_Ti": "O at 1.91, O at 2.03, O at 2.08, O at 2.13, O at 2.35, O at 2.53 Å", "atoms_with_most_spin": [{"atom": "Ti105", "spin": 0.92}], "other_minima": [{"uncorrected_energy_over_this_in_hse06_ev": -0.23, "unpaired_electrons": 1, "carriers": "some spread over the cell"}, {"uncorrected_energy_over_this_in_hse06_ev": -0.13, "unpaired_electrons": 1, "carriers": "some spread over the cell"}], "unpaired_electrons_tried_in_either_method": [1], "starts": {"HSE06": 3, "r²SCAN": 10}, "largest_force_ev_per_angstrom": 0.026, "relaxed_positions_of_atoms_that_moved_over_0.15_angstrom": {"O64": [8.12, 4.27, 2.86]}}, {"charge": "−1", "unpaired_electrons": 0, "carriers": "some spread over the cell", "bonds_of_the_added_Ti": "O at 1.77, O at 1.94, O at 1.95, O at 2.00, O at 2.03 Å", "other_minima": [{"uncorrected_energy_over_this_in_hse06_ev": 0.08, "unpaired_electrons": 0}, {"uncorrected_energy_over_this_in_hse06_ev": 0.24, "unpaired_electrons": 2}, {"uncorrected_energy_over_this_in_hse06_ev": 0.32, "unpaired_electrons": 2}], "unpaired_electrons_tried_in_either_method": [0, 2], "starts": {"HSE06": 6, "r²SCAN": 18}, "largest_force_ev_per_angstrom": 0.007, "relaxed_positions_of_atoms_that_moved_over_0.15_angstrom": {"In22": [6.8, 6.04, 3.59], "In35": [8.18, 5.02, 6.79], "O49": [8.44, 7.06, 2.49], "O54": [5.59, 1.12, 7.04], "O64": [7.95, 4.04, 3.12], "O77": [5.57, 1.89, 4.13], "O78": [9.0, 3.71, 5.51], "O88": [10.73, 4.65, 2.0], "O91": [8.88, 1.69, 2.19], "O103": [5.44, 4.78, 2.7], "Ti105": [7.33, 2.38, 3.24]}}]}